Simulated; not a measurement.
{"formula": "BaCr(PO4)2", "space_group": "C2/m", "property": "phonon spectrum", "method": {"name": "harmonic phonons by finite displacements in r²SCAN+U", "program": "The DFT code for the forces and phonopy 4.13 for the interpolation, with our own scripts for the force constants and sums", "known_error": "In our tests of r²SCAN on magnetic insulators, mostly with a U, the highest optical frequency at Γ, without any longitudinal shift, was typically 1% from the measured one and at worst 35% (17 crystals), and the entropy, which lacks the spins' part, up to 22% too low (4)."}, "notes": ["The force constants are from frozen waves at 6 distinct wavevectors, on a superlattice that is at least 9 Å across. The softest waves were calculated again with more k-points.", "The sums over the modes are given whether or not the crystal survives to each temperature, and leave out anharmonicity, thermal expansion and the spins' part.", "An instability between the calculated wavevectors could be missed, as could a weak one to a uniform strain.", "The Debye temperature is that of a Debye spectrum with the same mean frequency, and can lie far from the usual one, which rests on the sound waves.", "Wavevectors q are in the reciprocal axes of the conventional cell.", "The remaining notes are on the crystal's structure and ground state.", "r²SCAN+U can choose the wrong magnetic order, or give one to a crystal that really has none."], "caution": "Some of these results are doubtful; see the notes after them.", "structure": {"cell": {"a": 7.968, "b": 5.172, "c": 7.744, "beta": 95.67}, "sites": [["Ba", "2a", 0, 0, 0], ["Cr", "2c", 0, 0, 0.5], ["P", "4i", 0.373, 0, 0.7012], ["O", "4i", 0.2302, 0, 0.5504], ["O", "4i", 0.3167, 0, 0.8822], ["O", "8j", 0.0194, 0.2556, 0.3201]], "relaxed_in": "r²SCAN+U (U = 1 eV on Cr)", "starting_structure": "a calculated one, made by putting other elements into a structure from the Materials Project or the Crystallography Open Database and relaxing it with the learned potential PET-OMat"}, "values": {"has_imaginary_modes": false, "highest_frequency_cm-1": 1157, "optical_frequencies_at_gamma_cm-1": [79, 82, 112, 145, 156, 181, 194, 210, 220, 230, 278, 333, 333, 362, 416, 436, 442, 474, 482, 515, 524, 554, 579, 634, 658, 905, 916, 939, 961, 996, 1000, 1080, 1154], "frequencies_at_zone_boundary_cm-1": {"q = (1, 0, 1/2)": [22, 95, 105, 107, 116, 133, 145, 153, 176, 208, 259, 265, 277, 291, 304, 314, 321, 324, 371, 411, 482, 494, 543, 545, 548, 593, 622, 693, 876, 921, 966, 994, 999, 1027, 1095, 1110], "q = (0, 0, 1/2)": [50, 60, 61, 69, 102, 109, 115, 165, 181, 182, 204, 213, 242, 285, 334, 334, 345, 420, 428, 444, 472, 513, 515, 524, 553, 580, 627, 679, 904, 921, 939, 962, 998, 1001, 1101, 1157], "q = (1/2, 1/2, 0)": [57, 67, 90, 114, 137, 140, 172, 191, 216, 244, 252, 256, 269, 288, 288, 322, 324, 390, 397, 443, 473, 482, 508, 550, 570, 598, 624, 664, 911, 932, 986, 988, 993, 1067, 1101, 1102], "q = (1, 0, 0)": [62, 77, 88, 107, 121, 126, 136, 164, 189, 199, 260, 263, 276, 292, 302, 322, 324, 324, 362, 423, 468, 492, 541, 542, 548, 592, 635, 686, 876, 918, 965, 995, 998, 1026, 1100, 1104], "q = (1/2, 1/2, 1/2)": [66, 86, 88, 109, 128, 148, 184, 195, 195, 234, 256, 260, 271, 284, 288, 322, 327, 389, 397, 444, 471, 485, 508, 549, 557, 608, 626, 663, 911, 931, 989, 989, 992, 1058, 1104, 1106]}, "dispersion_cm-1": {"(ζ, 0, 0)": {"ζ = 0": [0, 0, 0, 79, 82, 112, 145, 156, 181, 194, 210, 220, 230, 278, 333, 333, 362, 416, 436, 442, 474, 482, 515, 524, 554, 579, 634, 658, 905, 916, 939, 961, 996, 1000, 1080, 1154], "ζ = 1/2*": [38, 52, 82, 94, 115, 127, 128, 140, 188, 192, 233, 237, 250, 283, 308, 329, 371, 392, 392, 422, 473, 487, 521, 536, 559, 579, 642, 665, 894, 925, 949, 960, 1004, 1015, 1091, 1130], "ζ = 1": [62, 77, 88, 107, 121, 126, 136, 164, 189, 199, 260, 263, 276, 292, 302, 322, 324, 324, 362, 423, 468, 492, 541, 542, 548, 592, 635, 686, 876, 918, 965, 995, 998, 1026, 1100, 1104]}, "(0, ζ, 0)": {"ζ = 0": [0, 0, 0, 79, 82, 112, 145, 156, 181, 194, 210, 220, 230, 278, 333, 333, 362, 416, 436, 442, 474, 482, 515, 524, 554, 579, 634, 658, 905, 916, 939, 961, 996, 1000, 1080, 1154], "ζ = 1/2*": [60, 80, 94, 119, 139, 148, 180, 205, 207, 217, 226, 260, 268, 289, 304, 312, 352, 377, 413, 430, 460, 477, 511, 551, 582, 585, 635, 663, 916, 933, 979, 987, 997, 1064, 1091, 1114], "ζ = 1": [62, 77, 88, 107, 121, 126, 136, 164, 189, 199, 260, 263, 276, 292, 302, 322, 324, 324, 362, 423, 468, 492, 541, 542, 548, 592, 635, 686, 876, 918, 965, 995, 998, 1026, 1100, 1104]}, "(0, 0, ζ)": {"ζ = 0": [0, 0, 0, 79, 82, 112, 145, 156, 181, 194, 210, 220, 230, 278, 333, 333, 362, 416, 436, 442, 474, 482, 515, 524, 554, 579, 634, 658, 905, 916, 939, 961, 996, 1000, 1080, 1154], "ζ = 1/4*": [34, 35, 63, 74, 75, 109, 140, 159, 179, 189, 207, 215, 238, 282, 332, 333, 353, 418, 432, 443, 473, 499, 515, 524, 553, 579, 630, 670, 904, 918, 939, 962, 996, 1001, 1090, 1156], "ζ = 1/2": [50, 60, 61, 69, 102, 109, 115, 165, 181, 182, 204, 213, 242, 285, 334, 334, 345, 420, 428, 444, 472, 513, 515, 524, 553, 580, 627, 679, 904, 921, 939, 962, 998, 1001, 1101, 1157]}}, "density_of_states": {"bin_width_cm-1": 100, "percent_of_modes": [9, 16, 15, 11, 11, 11, 6, 0, 0, 12, 7, 3]}, "mean_frequency_cm-1": 473, "mean_frequency_by_element_cm-1": {"Ba": 89, "Cr": 343, "P": 617, "O": 502}, "debye_temperature_of_the_mean_frequency_K": 908, "widest_gap_cm-1": 183, "branch_groups": [{"branches": 26, "range_cm-1": [0, 608], "kinetic_energy_percent": {"O": 65, "P": 12, "Ba": 12, "Cr": 11}}, {"branches": 2, "range_cm-1": [622, 693], "kinetic_energy_percent": {"O": 63, "P": 27}}, {"branches": 6, "range_cm-1": [876, 1067], "kinetic_energy_percent": {"O": 76, "P": 23}}, {"branches": 2, "range_cm-1": [1080, 1157], "kinetic_energy_percent": {"O": 58, "P": 42}}], "zero_point_energy_meV_per_atom": 88.0, "vibrational_free_energy_meV_per_atom": {"50 K": 88, "100 K": 86, "200 K": 78, "298 K": 63, "600 K": -14, "1000 K": -168}, "vibrational_entropy_J_per_K_mol_atoms": {"50 K": 1.5, "100 K": 4.7, "200 K": 11.5, "298 K": 17.3, "600 K": 30.9, "1000 K": 42.5}, "isochoric_heat_capacity_J_per_K_mol_atoms": {"50 K": 2.8, "100 K": 6.9, "200 K": 12.8, "298 K": 16.5, "600 K": 21.7, "1000 K": 23.6}, "isochoric_specific_heat_at_298_K_J_per_g_K": 0.523, "mean_on_site_force_constant_N_per_m": {"Ba": 79, "Cr": 447, "P": 917, "O": 331}, "rms_displacement_along_one_axis_at_298_K_Å": null, "rms_displacement_along_one_axis_at_0_K_Å": null, "rms_displacement_by_axis_at_298_K_Å": null}, "ground_state": {"method": "r²SCAN+U", "program": "dft", "energy_above_hull_meV_per_atom": 7, "magnetic_order": "ferromagnetic", "kind_of_order_is_decided_in_this_method": false}, "notes_on_the_results": {"notes": ["With so small a gap the electrons are smeared by 0.15 eV, as a metal's are, which can put some of them across it.", "The band gap in r²SCAN+U is too small for Born charges, so the LO–TO splitting is left out near Γ, and the top of each band of modes may be too low. So may the highest frequency, and any gap between the bands may be too wide or not be real.", "No mode is imaginary at the wavevectors that were calculated. Between them the interpolation dips to 24i cm⁻¹ in a few modes, which is probably its own error. Calculated directly at q = (1/3, 0, 1/6), where it gave 21i, the lowest mode is 49 cm⁻¹.", "The zone's boundary is listed only where a wave doubles the cell. The softest mode there has 59% of its kinetic energy on Ba and 39% on O, and moves the atoms mostly along b.", "The displacements are unsettled and may be far off, and the sums at 50 to 200 K are less sure than the rest, since they rest on the longest waves, which the interpolation makes too soft.", "The forces are those of its calculated ferromagnetic order at 0 K.", "The dispersion's lines are in the reciprocal axes of the conventional cell, and run from Γ up to the wave that doubles the primitive cell. A point with * is interpolated, which is least sure for the lowest branches, and can make a real mode imaginary. On a superlattice under 10 Å across, a low mode with * can be off by half or more, as one was in our test of HfVGe. Here the interpolation may well make the lowest modes too soft. Without the LO–TO splitting, its longitudinal modes may be too low at ζ = 0, and any interpolated point is less sure.", "The remaining notes are on the crystal's structure and ground state.", "The magnetic order is undecided, since the lowest states are too close to rank with confidence.", "In our tests on oxides of tetravalent or pentavalent Cr, so narrow a gap in r²SCAN with a U was typically a quarter of HSE06's. So it may be several times too narrow, though the only one that we could set against measurement was too wide."]}, "run_times": {"this_property": ["r²SCAN+U single point, 125 runs (spin-polarised): from 20 s (12 atoms, 384 k-points) to 6.2 min (72 atoms, 80 k-points) on 16 vCPUs (AMD EPYC), summing to 3.5 h.", "phonopy, phonon spectrum and thermal properties from given force constants (12 atoms): 2 s on 4 vCPUs (Intel Xeon).", "phonopy, phonon density of states from given force constants (12 atoms): 2 s on 4 vCPUs (Intel Xeon).", "phonopy, phonon dispersion from given force constants (12 atoms): 1 s on 4 vCPUs (Intel Xeon).", "Together these used 56 vCPU-hours."]}}